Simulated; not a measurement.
{"formula": "Pd12Zn3As", "space_group": "P4/mmm", "property": "electric field gradients and quadrupole couplings", "method": {"name": "r²SCAN", "program": "dft", "known_error": "In our tests on 74 crystals, 83 quadrupole couplings of various elements lay typically 10% from the measured ones, and within 25% four times in five, though small ones can be far off."}, "notes": ["The gradients are for atoms at rest. Vzz is the tensor's principal value of largest size. A coupling is the size of eQVzz/h, for the isotope's tabulated quadrupole moment Q (Stone, IAEA, INDC(NDS)-0833, 2021). A site's number counts its element's sites in the structure's order."], "caution": "Some of these results are doubtful; see the notes after them.", "values": {"sites": {"Pd1": {"Vzz_1e21_V_per_m2": null}, "Pd2": {"Vzz_1e21_V_per_m2": null}, "Pd3": {"Vzz_1e21_V_per_m2": null}, "Pd4": {"Vzz_1e21_V_per_m2": null}, "Pd5": {"Vzz_1e21_V_per_m2": null}, "Zn1": {"Vzz_1e21_V_per_m2": 0.04}, "Zn2": {"Vzz_1e21_V_per_m2": 0.27, "asymmetry": 0.0, "isotope": "67Zn", "quadrupole_coupling_size_MHz": 0.784, "highest_NQR_line_MHz": 0.235}, "As": {"Vzz_1e21_V_per_m2": 1.9, "asymmetry": 0.0, "Vzz_axis": "along c", "isotope": "75As", "quadrupole_coupling_size_MHz": 14.3, "highest_NQR_line_MHz": 7.15}}}, "structure": {"cell": {"a": 3.869, "c": 15.672}, "sites": [["Pd", "1a", 0, 0, 0], ["Pd", "1b", 0, 0, 0.5], ["Pd", "2g", 0, 0, 0.2488], ["Pd", "4i", 0, 0.5, 0.1238], ["Pd", "4i", 0, 0.5, 0.3731], ["Zn", "1c", 0.5, 0.5, 0], ["Zn", "2h", 0.5, 0.5, 0.2467], ["As", "1d", 0.5, 0.5, 0.5]], "relaxed_in": "r²SCAN", "starting_structure": "a guess, made by putting other elements into a known structure and scaling its cell"}, "ground_state": {"method": "r²SCAN", "program": "dft", "energy_above_hull_meV_per_atom": 80, "magnetic_order": "none"}, "notes_on_the_results": {"notes": ["In 10²¹ V/m², Vzz comes out as −1.05 (asymmetry 0.00) at Pd1, −7.19 (asymmetry 0.00) at Pd2, −1.8 (asymmetry 0.00) at Pd3, −0.82 (asymmetry 0.92) at Pd4 and −4.7 (asymmetry 0.23) at Pd5. That isn't given as a value, since it's what is left of large parts that cancel, on which our codes have disagreed.", "At As, a coarser mesh of k-points changes the gradient by 6%.", "By Löwdin's projections, As's p orbital along the axis of Vzz holds 1.09 electrons, and the two across it 1.10 each on average. These counts move charge from anions to cations, so they compare only between sites with like neighbours, and to about 0.03 electron. In our tests an imbalance of under 0.2 electron followed the gradient poorly.", "At Zn1 and Zn2, a coarser mesh of k-points may change the gradient by up to a quarter, or by 0.04 × 10²¹ V/m² where it is small.", "At Zn1 the asymmetry comes out as 0.00, and 67Zn's coupling and highest NQR line as 0.116 and 0.035 MHz. Only Vzz is given as a value, and it shows only that the gradient is near zero, since in a metal so small a one may be mostly the k-mesh's noise.", "Where the asymmetry is near 1, Vzz's sign and axis say little."]}, "run_times": {"this_property": ["r²SCAN single point with electric field gradients (16 atoms, 864 k-points): 31 s on 16 vCPUs (Intel Xeon).", "r²SCAN single point with electric field gradients (16 atoms, 392 k-points): 72 s on 4 vCPUs (Intel Xeon).", "r²SCAN single point (16 atoms, 864 k-points): 44 s on 16 vCPUs (Intel Xeon).", "Together these used 25 vCPU-minutes."]}}